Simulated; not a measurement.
{"material": "amorphous Sn₄₅Zn₂₃Ge₂₁Si₁₁ oxide", "nominal_atomic_percent": {"Ge": 7.58, "O": 63.9, "Si": 3.97, "Sn": 16.25, "Zn": 8.3}, "how_its_cells_were_made": "The learned potential PET-MAD-S 1.6 cooled 6 melts of about 99 atoms (starting temperature 3300 to 3900 K) at 72 to 86 K/ps, with its pressure corrected to DFT's, to 45% of their starting temperature, and then to 300 K in a few ps. VASP, in r²SCAN+rVV10 without spin, then relaxed each glass's atoms and volume at 0 K. Springs kept the hot anions from pairing. So fast a quench leaves more disorder than a real glass has, and the composition may really crystallise or unmix.", "cell": "Number 3 of 6. One cell's values scatter about the glass's.", "atoms_in_the_cell": {"Ge": 7, "O": 63, "Si": 4, "Sn": 16, "Zn": 9}, "structure": {"method": "A learned potential's quench, last relaxed in r²SCAN+rVV10 by our DFT code.", "cubic_cell_side_angstrom": 10.884, "positions_angstrom": {"Ge": [[8.92, 10.05, 10.06], [9.23, 4.61, 0.5], [7.63, 0.35, 7.12], [3.91, 2.36, 7.87], [1.82, 0.01, 6.31], [0.48, 5.53, 4.87], [5.7, 1.81, 0.09]], "O": [[9.05, 4.99, 8.24], [10.69, 7.18, 7.55], [4.03, 0.79, 8.61], [10.0, 8.74, 9.54], [9.14, 2.11, 2.26], [2.76, 4.33, 0.92], [6.62, 5.5, 9.11], [7.99, 3.01, 7.09], [2.57, 6.7, 1.86], [8.9, 6.26, 10.82], [4.49, 3.67, 3.39], [1.8, 4.17, 4.35], [2.29, 7.99, 8.23], [3.26, 5.46, 6.93], [1.28, 1.82, 10.66], [3.21, 0.64, 2.02], [4.92, 0.42, 3.99], [0.12, 5.88, 3.15], [7.81, 7.85, 8.1], [3.52, 9.75, 10.46], [8.67, 3.32, 10.39], [0.58, 9.68, 5.85], [5.82, 5.18, 1.23], [5.58, 4.86, 5.98], [1.51, 10.57, 8.1], [5.38, 7.65, 0.84], [3.45, 10.06, 6.44], [9.54, 5.64, 5.2], [1.53, 6.89, 5.27], [3.76, 5.92, 9.66], [7.52, 9.16, 10.66], [3.99, 6.38, 4.29], [5.23, 3.5, 8.3], [10.88, 3.99, 0.72], [8.55, 0.09, 8.58], [7.01, 5.6, 3.86], [0.85, 8.9, 3.29], [3.64, 9.16, 3.41], [1.21, 2.41, 2.48], [5.73, 0.15, 0.78], [6.71, 1.87, 9.61], [6.16, 1.25, 6.81], [10.6, 0.35, 3.87], [7.77, 10.51, 3.22], [6.66, 9.72, 6.73], [4.04, 2.31, 0.08], [1.22, 1.66, 6.32], [0.91, 5.35, 9.43], [0.61, 4.7, 6.55], [9.35, 8.9, 4.48], [7.13, 2.6, 4.17], [2.32, 0.43, 4.45], [10.02, 2.89, 4.9], [8.37, 4.76, 2.0], [5.32, 8.9, 8.78], [2.5, 3.23, 8.42], [9.82, 0.16, 0.27], [6.65, 8.43, 4.45], [3.96, 2.6, 6.08], [5.52, 7.29, 6.88], [8.76, 0.51, 5.85], [6.36, 2.36, 1.63], [8.22, 7.79, 2.45]], "Si": [[7.97, 8.91, 3.61], [10.79, 9.65, 4.34], [6.43, 8.42, 7.65], [3.48, 10.76, 3.41]], "Sn": [[2.39, 7.66, 3.59], [9.55, 4.12, 6.51], [9.29, 6.87, 8.93], [3.68, 4.42, 5.14], [5.84, 6.71, 4.94], [10.64, 1.79, 1.1], [1.57, 6.19, 7.74], [3.31, 9.69, 8.46], [1.77, 3.73, 10.14], [4.92, 5.5, 8.08], [7.37, 3.66, 8.92], [8.78, 1.38, 4.07], [4.08, 6.02, 0.73], [5.52, 9.33, 10.75], [0.98, 2.11, 4.42], [6.49, 4.0, 2.75]], "Zn": [[7.19, 6.82, 1.08], [0.38, 9.0, 8.0], [6.25, 0.66, 2.65], [8.97, 6.14, 3.34], [6.27, 2.96, 5.9], [5.12, 10.83, 5.82], [2.89, 0.65, 0.05], [3.39, 2.66, 2.04], [1.31, 4.91, 2.07]]}}, "density": {"method": "The volume that VASP's r²SCAN+rVV10 gave after the learned potential's quench.", "known_error": "It was 4% from the measured density (root mean square) in 45 oxide glasses and dense films.", "g_per_cm3": 5.3}, "thermal_conductivity": {"method": "Calculated by the harmonic theory of Allen and Feldman, in r²SCAN+rVV10 without spin, by our plane-wave PAW DFT code. That relaxed the cell's atoms again at its volume, to 0.003 eV/Å, and found its force constants by perturbation theory, at 500 eV and Γ. They were interpolated to 4×4×4 wavevectors, with the long-ranged forces of the Born charges. A mode's diffusivity sums its couplings to the others by the heat flux, and we gave that sum's delta function a Gaussian's standard deviation of 1.1 meV, which is four spacings of the lower half of the modes. The modes have Bose–Einstein statistics, and the structure is frozen at every temperature. Anharmonicity, the long free paths of sound waves, any electrons' heat and a film's interfaces are left out.", "known_error": "It usually reads low, and it failed its check on films. For about 55 bulk oxide glasses at room temperature, it gave a median 0.8 of the measured value, and 0.65 to 1.1 for eight in ten. About a quarter of those were measured as diffusivities, which we multiplied by our own heat capacities. For 19 oxide and nitride films the median was 0.8 too, but that range was 0.5 to 1.6, and it predicted the changes between one laboratory's films no better than assuming none. In–Zn and In–Ga–Zn oxides read 0.45 to 0.75, and no oxide of Hf or Zr could be checked. Other temperatures are nearly unchecked, and the cold values can be much lower still, as Si₃N₄'s was at 100 K.", "at_300_k_w_per_m_k": 0.677, "along_x_y_and_z_at_300_k_w_per_m_k": [0.697, 0.692, 0.641], "by_temperature_w_per_m_k": {"100 K": 0.402, "150 K": 0.517, "200 K": 0.591, "250 K": 0.642, "300 K": 0.677, "400 K": 0.721, "500 K": 0.746, "600 K": 0.761}}, "dielectric_response": {"method": "Perturbation theory in r²SCAN+rVV10 by our DFT code, on a shifted 2×2×2 mesh, with the ions' part from the harmonic modes at Γ. One soft mode can dominate that part in a cell.", "known_error": "These weren't themselves checked against measurements. In 356 oxide cells both constants were a median 2% above those of a method in VASP, whose static constant erred by about 25% against measured oxides. That one was 1.6 to 1.8 times too high for five of nine films with much La or Zr, and only 0.4 to 0.6 of the four highest measured constants, those of Nb₂O₅, SrTa₂O₆, LaLuO₃ and a bismuth borate.", "electronic_dielectric_constant": 3.61, "static_dielectric_constant": 11.8, "mean_born_charges_e": {"Ge": 3.44, "O": -1.92, "Si": 3.44, "Sn": 3.96, "Zn": 2.21}}, "run_times": ["r²SCAN+rVV10 relaxation, perturbation theory with a field and Allen–Feldman sums in our DFT code (99 atoms): 690 s on 16 vCPUs (AMD EPYC)."]}